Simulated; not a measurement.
{"formula": "Cu2Ga2SeS3", "space_group": "C2", "property": "effective masses", "method": {"name": "r²SCAN without spin–orbit coupling or phonons, as the bare bands' conductivity masses, averaged over each edge's carriers at 300 K", "program": "The DFT code and BoltzTraP2 26.3.1"}, "notes": ["A carrier's mass is the harmonic mean over directions.", "The distance to the next band is the least at one k-point, among the states within 0.1 eV of the edge.", "The remaining notes are on the crystal's structure and ground state.", "r²SCAN puts Cu's and Ag's filled d levels too high, so such a compound's gap is typically 0.6 to 1.1 eV too narrow, and can close."], "caution": "Some of these results are doubtful; see the notes after them.", "values": {"electron_mass_mₑ": 0.17, "electron_masses_by_direction_mₑ": {"at 8° from the normal to the bc plane": 0.16, "along b": 0.17, "at 8° from c": 0.17}, "electron_density_of_states_mass_mₑ": 0.16, "effective_density_of_conduction_states_at_300_K_per_cm3": 1.6e+18, "conduction_bottom_at": "Γ", "distance_to_the_next_conduction_band_eV": 1.14, "hole_mass_mₑ": 0.75, "hole_masses_by_direction_mₑ": {"at 28° from the normal to the ab plane": 0.43, "along b": 0.95, "at 28° from a": 1.7}, "hole_density_of_states_mass_mₑ": 0.87, "effective_density_of_valence_states_at_300_K_per_cm3": 2e+19, "valence_top_at": "Γ", "distance_to_the_next_valence_band_eV": 0.07}, "structure": {"cell": {"a": 11.927, "b": 5.38, "c": 5.398, "beta": 116.68}, "sites": [["Cu", "4c", 0.1324, 0, 0.868], ["Ga", "4c", 0.1267, 0.4803, 0.3825], ["Se", "2a", 0, 0.7442, 0], ["S", "2b", 0, 0.2351, 0.5], ["S", "4c", 0.2498, 0.2353, 0.2522]], "relaxed_in": "r²SCAN", "starting_structure": "a calculated one from the Open Quantum Materials Database"}, "ground_state": {"method": "r²SCAN", "program": "dft", "energy_above_hull_meV_per_atom": 5, "magnetic_order": "none"}, "notes_on_the_results": {"notes": ["The gap of these bands, 1.07 eV, is well under HSE06's with spin–orbit coupling, 1.94, so a light band's mass is probably too light."], "on_the_method": {"known_error": "These bands' gap is far from HSE06's, which our tests don't cover, and a light band's mass can then be off by a factor of two or more."}}, "run_times": {"this_property": ["r²SCAN single point with band energies (8 atoms, 60 k-points, bands at 94 k-points): 13 s on 4 vCPUs (AMD EPYC).", "r²SCAN single point with band energies, 4 runs (8 atoms, 60 k-points): from 11 s (bands at 261 k-points) to 16 s (bands at 320 k-points) on 16 vCPUs (AMD EPYC), summing to 56 s.", "BoltzTraP2, band interpolation and Boltzmann transport (8 atoms, 4 bands, 623 irreducible k-points): 10 s on 4 vCPUs (AMD EPYC).", "Together these used 16 vCPU-minutes."]}}